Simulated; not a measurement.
{"formula": "Al2Se3", "space_group": "P2_1/c", "property": "spin–orbit splittings at the band edges", "method": {"name": "r²SCAN with spin–orbit coupling", "program": "dft", "known_error": "In our tests on 11 semiconductors with no atom heavier than tellurium, r²SCAN's split-off energies were typically 5% under the measured ones (in Carrier and Wei, arXiv:cond-mat/0403409), while its gaps are usually too narrow, and its spin splittings have had only one test against measurement (Sakano et al., arXiv:1205.3005)."}, "notes": ["The bands, and so the gap, were made self-consistent with spin–orbit coupling, with no atom moved.", "The crystal has an inversion, which with time reversal keeps every level twofold, so no band's spins are split.", "Coordinates of k are in the reciprocal axes of the conventional cell.", "The remaining notes are on the crystal's structure and ground state.", "The gap in r²SCAN+rVV10 is typically 20 to 30% too narrow, by our tests."], "caution": "The crystal's structure or ground state is in some doubt; see the notes after the results.", "structure": {"cell": {"a": 6.651, "b": 11.991, "c": 13.11, "beta": 90.26}, "sites": [["Al", "4e", 0.0688, 0.0707, 0.3181], ["Al", "4e", 0.0831, 0.747, 0.812], ["Al", "4e", 0.4197, 0.0916, 0.6958], ["Al", "4e", 0.4298, 0.0927, 0.1725], ["Se", "4e", 0.0749, 0.0813, 0.1306], ["Se", "4e", 0.0811, 0.7387, 0.1355], ["Se", "4e", 0.0919, 0.0918, 0.6093], ["Se", "4e", 0.4131, 0.7414, 0.8951], ["Se", "4e", 0.4165, 0.075, 0.8724], ["Se", "4e", 0.4234, 0.0809, 0.3602]], "relaxed_in": "r²SCAN+rVV10", "starting_structure": "a guess, made by putting other elements into another crystal's structure, and relaxing or resizing it with learned potentials"}, "values": {"r²SCAN_gap_without_the_coupling_eV": 3.08, "r²SCAN_gap_with_the_coupling_eV": 3.07, "valence_top_at": "near k = (0.02, 0, −0.12)", "conduction_bottom_at": "Γ", "valence_spin_splitting_meV": 0, "valence_spin_splitting_coefficient_α_eV_Å": 0, "conduction_spin_splitting_meV": 0, "conduction_spin_splitting_coefficient_α_eV_Å": 0}, "measured": ["Measured on Al2Se3 (defect wurtzite, P63mc): band gap 3.1 eV (300 K).", "Measured on Al2Se3 (α): band gap 3.1 eV."], "ground_state": {"method": "r²SCAN+rVV10", "program": "dft", "energy_above_hull_meV_per_atom": 18, "magnetic_order": "none"}, "notes_on_the_results": {"notes": ["Without the coupling, neither edge is a threefold level that lies clear of the other bands, so no split-off energy is given.", "The remaining notes are on the crystal's structure and ground state.", "The crystal lies 18 meV per atom above another structure of this formula, one built by analogy with a form of GaCrSe₃, in space group Pnma.", "Another structure of this formula, a measured one (COD 2310488) in space group Cc, lies 12 meV per atom below the crystal."]}, "run_times": {"this_property": ["r²SCAN single point (40 atoms, 8 k-points): 40 s on 4 vCPUs (Intel Xeon).", "r²SCAN single point (40 atoms, 54 k-points): 40 s on 16 vCPUs (Intel Xeon).", "r²SCAN single point with band energies, 2 runs (40 atoms, 8 k-points): 42 s (bands at 20 k-points) and 43 s (bands at 46 k-points) on 16 vCPUs (Intel Xeon).", "r²SCAN+SOC single point with band energies (40 atoms, 8 k-points, with a search for the band edges over many further k-points): 87 s on 16 vCPUs (Intel Xeon).", "Together these used 59 vCPU-minutes."]}}